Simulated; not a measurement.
{"formula": "Li3AlGeO5", "space_group": "Pna2_1", "property": "second-order optical susceptibility", "method": {"name": "r²SCAN perturbation theory to third order, for the electrons at low frequency with the ions held", "program": "The DFT code, with our own scripts for the figures over directions", "known_error": "In our tests on 17 crystals with gaps over 1.5 eV in r²SCAN, a main entry was typically 15% from the one measured with infrared light and at worst 3 times it, in NaNO₂, and small entries were far rougher."}, "notes": ["The response has local fields but no excitons, and keeps r²SCAN's own gap, which is about 4.9 eV on its k-mesh, though a mesh can miss the band edges.", "d is half of χ⁽²⁾, in Voigt's notation with x, y and z along a, b and c. Symmetry, and Kleinman's at low frequency, gives the entries that aren't listed, and all change sign in the inverted crystal.", "A powder's d is Kurtz and Perry's root mean square over orientations, which ignores phase matching. The largest d is a size, without its sign.", "Miller's ratio is the powder's d over the cube of the mean linear susceptibility.", "The remaining notes are on the crystal's structure and ground state.", "The gap in r²SCAN is typically 20 to 30% too narrow, by our tests."], "structure": {"cell": {"a": 5.381, "b": 15.744, "c": 4.874}, "sites": [["Li", "4a", 0.1607, 0.0036, 0], ["Li", "4a", 0.1652, 0.1987, 0.0027], ["Li", "4a", 0.1798, 0.5991, 0.0026], ["Al", "4a", 0.1738, 0.7983, 0.0033], ["Ge", "4a", 0.1604, 0.4029, 0.9987], ["O", "4a", 0.1396, 0.2113, 0.4079], ["O", "4a", 0.1471, 0.6032, 0.4003], ["O", "4a", 0.1831, 0.9928, 0.3965], ["O", "4a", 0.1851, 0.8094, 0.3674], ["O", "4a", 0.1877, 0.3909, 0.3634]], "relaxed_in": "r²SCAN", "starting_structure": "a calculated one from the Materials Project"}, "values": {"powder_d_pm_per_V": 0.31, "largest_d_with_pump_and_harmonic_polarised_alike_pm_per_V": 0.71, "light_polarised_for_that_d": "along c", "d_pm_per_V": {"d33": -0.71, "d32": 0.27, "d31": 0.01}, "refractive_indices_for_light_polarised": {"along a": 1.657, "along b": 1.655, "along c": 1.678}, "miller_ratio_pm_per_V": 0.057}, "ground_state": {"method": "r²SCAN", "program": "dft", "energy_above_hull_meV_per_atom": 0, "magnetic_order": "none"}, "run_times": {"this_property": ["r²SCAN DFPT Raman tensors and χ⁽²⁾ with their ground state (40 atoms, 12 k-points, 40-point k-mesh for the density and further k-points of its own for the field's response): 58 s on 16 vCPUs (AMD EPYC)."]}}